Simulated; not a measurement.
{"formula": "SnS", "space_group": "Pnma", "property": "the electronic and static permittivities, Born charges and optical vibrations at Γ", "method": {"name": "the dielectric response, starting from the crystal as relaxed in RPBE", "program": "our DFT code", "run_in": "RPBE", "as_run": ["Our DFT code calculated the response to a field and the vibrations at Γ by perturbation theory in RPBE, for the relaxed crystal. The k-mesh may be coarse for the vibrations. It wasn't refined further, since a small error in their forces would change the static permittivity by under 4%."], "by_quantity": ["birefringence: RPBE, of the electrons alone, at long wavelengths; in size", "refractive index: RPBE, of the electrons alone, at long wavelengths"], "in_general": "Perturbation theory gives the electronic permittivity and, except in most magnets, the Born charges. Where it can't take the ground state's functional, another stands in. Harmonic vibrations give the ions' part. Against measurements, r²SCAN's electronic permittivity was typically 5% off (HSE06's 2%), at worst 31% high or 66% low, and the top frequency 3%. Across 120 crystals, r²SCAN's static permittivity was typically 4% off below 20, and 21% above. Our DFT code gives the electrons' response and force constants. A repeat uses VASP. Our own scripts take slopes where runs give only forces or Berry phases, impose symmetry and sum rules, find the modes, and apply Gonze and Lee's formulas."}, "notes": ["Our DFT code calculated the response to a field and the vibrations at Γ by perturbation theory in RPBE, for the relaxed crystal. The k-mesh may be coarse for the vibrations. It wasn't refined further, since a small error in their forces would change the static permittivity by under 4%."], "caution": "Some of these results are doubtful; see the notes after them.", "structure": {"cell": {"a": 12.23, "b": 4.024, "c": 4.729}, "sites": [["Sn", "4c", 0.1308, 0.25, 0.1403], ["S", "4c", 0.3417, 0.25, 0.0103]], "relaxed_in": "RPBE", "starting_structure": "a measured one from the Crystallography Open Database"}, "values": {"electronic_permittivity": 9.09, "static_permittivity": 17.7, "refractive_index": 3.015, "birefringence": 0.274, "lowest_optical_vibration_at_Γ_in_cm⁻¹": 16, "highest_vibration_at_Γ_without_the_longitudinal_shift_in_cm⁻¹": 285, "highest_vibration_at_Γ_with_the_longitudinal_shift_in_cm⁻¹": 285}, "notes_on_the_results": {"notes": ["Electronic permittivity ε∞, with the ions held: 8.24 along a, 9.89 along b and 9.14 along c, with a mean of 9.09. Well below the gap and above the vibrations, the mean gives a refractive index of 3.015, and the birefringence is 0.274. Light that passes straight through the layers has indices of 3.023 and 3.145, which differ by 0.122.", "Born charges in e, as means over directions: Sn +2.75 (principal values +2.23, +2.84 and +3.20), S −2.75 (principal values −3.37, −3.20 and −1.70).", "Static permittivity, with the ions free and the cell held: 12.2 along a, 23.0 along b and 17.9 along c, with a mean of 17.7. For a field straight across the layers it is 12.2. Of the 8.61 that the ions add to the mean, 4.38 comes from the vibration at 161 cm⁻¹ (kinetic energy 79% S and 21% Sn), 1.27 from that at 217 cm⁻¹ (90% S and 10% Sn) and 1.05 from that at 237 cm⁻¹ (83% S and 17% Sn). The lowest vibration that adds 0.1 or more is at 78 cm⁻¹ (78% Sn and 22% S), and adds 1.02. The polar vibrations' mean frequency, weighted by what each adds and taken over inverse squares, is 146 cm⁻¹.", "Optical vibrations at Γ, without the longitudinal shift, run from 16 to 285 cm⁻¹, and number 21. The lowest one's kinetic energy is 80% Sn and 20% S, and the highest one's 82% S and 18% Sn. With the field that a long polar wave brings, the polar vibrations reach 283 cm⁻¹ at most, so the highest frequency is still the 285 of one that isn't polar.", "The lowest frequency is too near zero to tell whether the crystal would distort, since for such a vibration a real one under 20 cm⁻¹ can't be told from an imaginary one."], "on_the_method": {"caveats": ["The lowest frequency is too near zero to tell whether the crystal would distort, since for such a vibration a real one under 20 cm⁻¹ can't be told from an imaginary one.", "Its layers, chains or molecules are all but unbound in this functional, so its volume probably depends on where the relaxation stopped."]}}, "run_times": {"this_calculation": ["Our DFT code, RPBE DFPT Γ-point phonons, permittivity and Born charges with their ground state (8 atoms, 72 k-points, 672-point k-mesh for the field's response in a reduced basis): 3.4 min on 16 vCPUs (AMD EPYC)."]}}